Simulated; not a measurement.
{"formula": "MgZnSe2", "space_group": "Pmc2_1", "property": "Seebeck coefficient against doping and temperature", "of": {"carriers": "holes"}, "method": {"name": "Boltzmann equation at a constant relaxation time, on r²SCAN's bands with spin–orbit coupling and without rVV10", "program": "The DFT code and BoltzTraP2 26.3.1", "known_error": "In our only tests with gaps over 1 eV in r²SCAN, on three oxides and TiCoSb, whose gaps reach 2.2 eV, it fell short of all 14 measured coefficients, typically by a third."}, "notes": ["BoltzTraP2 interpolated the bands from 123 k-points that symmetry leaves distinct, and misses further points near the edges by about 1 meV.", "Each mass is that of one parabolic band with as many holes and the same conductivity or Seebeck coefficient.", "The values without an axis are for grains of all orientations side by side.", "While one sign of carrier conducts, the coefficient depends on how the relaxation time changes with energy, and not on its length. The second set of values has scattering in proportion to the density of states, which in doped crystals missed measurements by more, nearly always falling short, and sometimes had the wrong sign.", "Doping only moves the Fermi level in the static crystal's bands, which is crude at 10²¹ per cm³. Phonon drag and polarons are left out, and whether the crystal can be so doped or so heated isn't calculated.", "The remaining notes are on the crystal's structure and ground state.", "The gap in r²SCAN+rVV10 is typically 20 to 30% too narrow, by our tests."], "caution": "Some of these results are doubtful; see the notes after them.", "values": {"net_doping_per_cm3": [1e+18, 1e+19, 1e+20, 1e+21], "seebeck_coefficient_microvolt_per_K": {"300 K": [553, 357, 174, 52], "600 K": [649, 451, 258, 100], "900 K": [707, 509, 314, 141]}, "seebeck_coefficient_with_scattering_by_density_of_states_microvolt_per_K": {"300 K": [475, 284, 126, 21], "600 K": [585, 388, 200, 52], "900 K": [641, 443, 249, 82]}, "seebeck_coefficient_by_axis_microvolt_per_K": {"a": {"300 K": [542, 347, 171, 56], "600 K": [649, 452, 260, 105], "900 K": [712, 514, 319, 148]}, "b": {"300 K": [554, 358, 174, 44], "600 K": [644, 446, 252, 89], "900 K": [696, 498, 302, 128]}, "c": {"300 K": [567, 369, 179, 53], "600 K": [654, 456, 261, 102], "900 K": [710, 512, 316, 142]}}, "conductivity_over_relaxation_time_1e18_per_ohm_m_s": {"300 K": [0.023, 0.23, 2.3, 20], "600 K": [0.022, 0.22, 2.1, 19], "900 K": [0.02, 0.2, 2.0, 18]}, "conductivity_over_relaxation_time_by_axis_1e18_per_ohm_m_s": {"a": {"300 K": [0.028, 0.27, 2.5, 23], "600 K": [0.025, 0.25, 2.4, 22], "900 K": [0.023, 0.23, 2.3, 21]}, "b": {"300 K": [0.02, 0.2, 2.0, 16], "600 K": [0.018, 0.18, 1.8, 15], "900 K": [0.016, 0.16, 1.6, 14]}, "c": {"300 K": [0.022, 0.22, 2.3, 20], "600 K": [0.022, 0.22, 2.1, 19], "900 K": [0.02, 0.2, 2.0, 18]}}, "fermi_level_below_the_valence_band_top_eV": {"300 K": [-0.09, -0.03, 0.04, 0.21], "600 K": [-0.25, -0.13, 0.0, 0.19], "900 K": [-0.44, -0.26, -0.07, 0.17]}, "conductivity_mass_in_electron_masses": {"300 K": [1.2, 1.2, 1.2, 1.4], "600 K": [1.3, 1.3, 1.3, 1.5], "900 K": [1.4, 1.4, 1.4, 1.6]}, "seebeck_mass_in_electron_masses": {"300 K": [1.6, 1.6, 1.6, 1.7], "600 K": [1.7, 1.7, 1.7, 1.8], "900 K": [1.7, 1.7, 1.8, 1.9]}, "highest_power_factor_over_relaxation_time_1e10_W_per_m_K2_s": {"300 K": 7.2, "600 K": 19, "900 K": 35}, "doping_at_that_power_factor_per_cm3": {"300 K": 2e+20, "600 K": 5e+20, "900 K": 1e+21}, "seebeck_coefficient_at_that_power_factor_microvolt_per_K": {"300 K": 137, "600 K": 134, "900 K": 141}, "gap_of_these_bands_eV": 2.43}, "structure": {"cell": {"a": 4.081, "b": 7.11, "c": 6.685}, "sites": [["Mg", "2a", 0, 0.1706, 0], ["Zn", "2b", 0.5, 0.3363, 0.4994], ["Se", "2a", 0, 0.1738, 0.3841], ["Se", "2b", 0.5, 0.3436, 0.8662]], "relaxed_in": "r²SCAN+rVV10", "starting_structure": "a calculated one from the Alexandria database"}, "ground_state": {"method": "r²SCAN+rVV10", "program": "dft", "energy_above_hull_meV_per_atom": 27, "magnetic_order": "none"}, "notes_on_the_results": {"notes": ["The bands have a gap of 2.43 eV, against a gap of 2.55 eV without spin–orbit coupling.", "Within 0.3 eV of their top, the valence bands have maxima at Γ (one valley) and at Γ (one valley, 0.02 eV lower).", "The highest power factor is sought among the dopings of 10¹⁷ to 10²¹ per cm³ that give the coefficient the carriers' own sign, and leave the Fermi level within 0.5 eV of the gap. At 900 K it is still rising at one of those limits."]}, "run_times": {"this_property": ["r²SCAN single point, 2 runs (8 atoms): 7 s (54 k-points) and 10 s (192 k-points) on 4 vCPUs (AMD EPYC).", "r²SCAN single point with band energies, 2 runs (8 atoms, 54 k-points): 8 s (bands at 4 k-points) and 16 s (bands at 78 k-points) on 4 vCPUs (AMD EPYC).", "r²SCAN+SOC single point with band energies, 3 runs (8 atoms, 54 k-points): from 13 s (bands at 25 k-points) to 19 s (bands at 48 k-points) on 16 vCPUs (AMD EPYC), summing to 50 s.", "r²SCAN+SOC single point with band energies (8 atoms, 54 k-points, bands at 9 k-points): 21 s on 4 vCPUs (AMD EPYC).", "BoltzTraP2, band interpolation and Boltzmann transport (8 atoms, 16 bands, 123 irreducible k-points): 12 s on 4 vCPUs (Intel Xeon).", "BoltzTraP2, band interpolation and search for valleys (8 atoms, 16 bands, 123 irreducible k-points): 9 s on 4 vCPUs (Intel Xeon).", "Together these used 19 vCPU-minutes."]}}